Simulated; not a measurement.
{"formula": "Sc4C2PS", "space_group": "P-6m2", "property": "electric field gradients and quadrupole couplings", "method": {"name": "r²SCAN", "program": "dft", "known_error": "In our tests on 74 crystals, 83 quadrupole couplings of various elements lay typically 10% from the measured ones, and within 25% four times in five, though small ones can be far off."}, "notes": ["The gradients are for atoms at rest. Vzz is the tensor's principal value of largest size. A coupling is the size of eQVzz/h, for the isotope's tabulated quadrupole moment Q (Stone, IAEA, INDC(NDS)-0833, 2021). A site's number counts its element's sites in the structure's order."], "caution": "Some of these results are doubtful; see the notes after them.", "values": {"sites": {"Sc1": {"Vzz_1e21_V_per_m2": 0.03}, "Sc2": {"Vzz_1e21_V_per_m2": -0.56, "asymmetry": 0.0, "Vzz_axis": "along c", "isotope": "45Sc", "quadrupole_coupling_size_MHz": 2.99, "highest_NQR_line_MHz": 0.641}, "C": {"Vzz_1e21_V_per_m2": 0.03}, "P": {"Vzz_1e21_V_per_m2": -8.86, "asymmetry": 0.0}, "S": {"Vzz_1e21_V_per_m2": 2.1, "asymmetry": 0.0, "isotope": "33S", "quadrupole_coupling_size_MHz": 3.52, "highest_NQR_line_MHz": 1.76}}}, "structure": {"cell": {"a": 3.412, "c": 12.285}, "sites": [["Sc", "2g", 0, 0, 0.3562], ["Sc", "2h", "1/3", "2/3", 0.1551], ["C", "2i", "2/3", "1/3", 0.2562], ["P", "1a", 0, 0, 0], ["S", "1d", "1/3", "2/3", 0.5]], "relaxed_in": "r²SCAN", "starting_structure": "a calculated one from the Open Quantum Materials Database"}, "ground_state": {"method": "r²SCAN", "program": "dft", "energy_above_hull_meV_per_atom": 97, "magnetic_order": "none"}, "notes_on_the_results": {"notes": ["At C, P and S, a coarser mesh of k-points may change the gradient by up to a quarter, or by 0.04 × 10²¹ V/m² where it is small.", "At Sc1 the asymmetry comes out as 0.00, with Vzz along c, and 45Sc's coupling and highest NQR line as 0.18 and 0.039 MHz. Only Vzz is given as a value, and it shows only that the gradient is near zero, since in a metal so small a one may be mostly the k-mesh's noise.", "At C the asymmetry comes out as 0.00. Only Vzz is given as a value, and it shows only that the gradient is near zero, since in a metal so small a one may be mostly the k-mesh's noise."]}, "run_times": {"this_property": ["r²SCAN single point with electric field gradients (8 atoms, 4,032 k-points): 6 s on 16 vCPUs (AMD EPYC).", "r²SCAN single point with electric field gradients (8 atoms, 2,166 k-points): 17 s on 4 vCPUs (AMD EPYC).", "Together these used 2.7 vCPU-minutes."]}}